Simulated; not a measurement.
{"material": "YPd₃ on ZnO(0001)", "family": "contacts to zinc oxide and gallium oxide", "design": {"semiconductor": "ZnO", "face": "(0001)", "contact": "YPd3"}, "name": "YPd₃ on ZnO(0001)", "semiconductor": "ZnO", "semiconductor_face": "(0001)", "contact": "YPd3", "contact_structure": "relaxed from COD 1522384", "contact_space_group": "Pm-3m", "spin": "none, so any magnetic order is left out", "terminating_element": null, "segregated_element": null, "method": "Periodic cells of alternating semiconductor and contact, each with two interfaces and its own orientation of the contact, which takes the strain. The learned potential PET-MAD chose each cell's endings and arrangement. Our DFT code then relaxed all but the semiconductor's middle in r²SCAN (PAW, 480 eV). A barrier joins r²SCAN's Fermi level to the bulk's HSE06 band edges through the electrostatic potential in that middle, with spin–orbit coupling in the valence edge. It is the named face's, and the interface energy is the mean of that face's and the opposite one's. The interface energy is against the bulk semiconductor and the strained contact, whose strain energy is the learned potential's, at the chemical potentials given, which are in the middle of any range that is left free, and against the pure element for any added atoms. That with no reservoir has each cell at the potentials that favour it least, of those that the two crystals allow. A relaxation has settled once its forces are under 0.12 eV/Å and the next step promises under 0.03 eV, or once they are under 0.35 eV/Å and two steps have gained under 0.03 eV.", "check_against_measurements": {"summary": "This method failed its comparison with measurements on such contacts. Against published electron barriers of 28 contacts on ZnO and β-Ga₂O₃, it was 0.57 eV off (root mean square), and 0.28 eV too low on average. The difference between two contacts was 0.75 eV off, which is worse than the 0.25 eV of predicting none, as it makes barriers vary with the metal far more than measured ones do. Compounds and interface energies are unchecked. That comparison came before the search was made to favour stoichiometric faces, and a rerun of most of its cases was still worse than predicting none. The calculated gaps of ZnO and β-Ga₂O₃ are only 2.50 and 4.19 eV, against a measured 3.35 (as quoted in Allen's thesis, University of Canterbury, 2008) and 4.88 (as quoted by Mock et al., Physical Review B 96, 245205, 2017), so hole barriers are probably too low. So these values are this method's, and aren't known to be a real contact's.", "properties": {}}, "notes": ["on this polar face the barrier is rough, as the potential's slope in the semiconductor's middle is followed in a straight line to the face", "every interface is clean and at 0 K; the search lets the outer 3 to 4 Å of each crystal mix, which for a reactive metal can take up most or all of the contact, as that may be only 11 Å thick", "the search is short and can miss the lowest arrangement, and the barriers have no image lowering or band bending", "the k-mesh is shifted to leave out the zone's centre, so states at a band's very edge aren't sampled; a negative barrier means that the Fermi level lies in the band, and its size is rough", "VASP supplied the band edges' small steps from the k-mesh to the true extrema, and the spin–orbit shift", "in choosing the cells, any more or less O than a stoichiometric face has was priced at whichever end of the semiconductor's range of chemical potentials favours it least", "the search could add or remove outer atoms, so the element that meets the contact needn't be the one that usually ends this face"], "caution": "Some of these results are doubtful; see the notes after them.", "electron_barrier_eV": 0.26, "hole_barrier_eV": 2.24, "hse06_band_gap_eV": 2.5, "interface_energy_J_per_m2": -1.21, "interface_energy_with_no_reservoir_J_per_m2": 1.52, "values_are": "means over the cells", "cells_without_a_result": 0, "barrier_standard_error_eV": 0.77, "barrier_standard_error_is": "from these cells' scatter", "chemical_potentials_against_the_elements_eV": {"Zn": -1.64, "O": -1.64, "Y": -1.81, "Pd": -0.6}, "cells": [{"contact_face": "(111)", "contact_strains_percent": [-3.1, -3.1], "area_angstrom2": 27.3, "formula": "O27Pd16Y9Zn26", "electron_barrier_eV": 1.03, "hole_barrier_eV": 1.47, "interface_energy_J_per_m2": -0.7, "rough_electron_barrier_at_the_opposite_face_eV": -0.35, "depth_of_the_deepest_atom_whose_bonding_differs_from_the_bulks_angstrom": 5.2, "k_mesh": [6, 6, 1], "largest_force_eV_per_angstrom": 0.045, "relaxation_settled": true, "thickest_mixed_layer_angstrom": 2.6, "contact_atoms": 25, "contact_atoms_over_3.6_angstrom_from_the_semiconductors": 16, "structure_from_the_learned_potential": {"lattice_angstrom": [[0.0, 5.61, 0.0], [-4.858, -2.805, 0.0], [-2.959, -2.737, 39.78]], "species": ["Y", "Pd", "Pd", "Pd", "Pd", "Y", "Y", "O", "O", "O", "Zn", "Zn", "Zn", "O", "O", "O", "Zn", "Zn", "Zn", "O", "O", "O", "Zn", "Zn", "Zn", "O", "O", "O", "Zn", "Zn", "Zn", "O", "O", "O", "Zn", "Zn", "Zn", "O", "O", "O", "Zn", "Zn", "Zn", "O", "O", "O", "Zn", "Zn", "Zn", "Zn", "Zn", "Zn", "O", "O", "O", "Y", "Y", "O", "O", "O", "Zn", "Zn", "Y", "Pd", "Pd", "Pd", "Pd", "Pd", "Pd", "Y", "Pd", "Pd", "Y", "Pd", "Pd", "Pd", "Y", "Pd"], "cartesian_positions_angstrom": [[-3.613, 0.69, -15.17], [-1.092, 1.925, -15.112], [-1.184, 4.838, -14.843], [-3.579, 3.461, -14.848], [-3.172, -0.166, -12.57], [-1.665, 2.876, -12.54], [-0.043, 0.066, -12.263], [-0.611, 4.053, -10.999], [-1.102, 1.374, -10.998], [-3.209, 3.086, -10.971], [-2.937, 1.38, -10.083], [-4.603, -0.408, -10.071], [-2.188, -0.976, -10.028], [-3.207, 1.848, -8.179], [0.002, 1.911, -8.176], [-1.652, 4.655, -8.148], [-4.852, 2.808, -7.621], [-1.622, 2.795, -7.474], [-3.245, 0.005, -7.422], [-3.24, 0.001, -5.489], [0.001, 0.001, -5.618], [-1.62, 2.805, -5.524], [-0.008, 1.843, -4.896], [-1.593, 4.681, -4.898], [-3.258, 1.889, -4.895], [0.0, 1.87, -2.929], [-1.619, 4.675, -2.929], [-3.239, 1.87, -2.929], [-3.239, 0.0, -2.296], [0.0, 0.0, -2.296], [-1.619, 2.805, -2.296], [-3.239, 0.0, -0.316], [0.0, 0.0, -0.316], [-1.619, 2.805, -0.316], [0.0, 1.87, 0.316], [-1.619, 4.675, 0.316], [-3.239, 1.87, 0.316], [0.0, 1.87, 2.296], [-1.619, 4.675, 2.296], [-3.239, 1.87, 2.296], [-3.239, 0.0, 2.929], [0.0, 0.0, 2.929], [-1.619, 2.805, 2.929], [-3.236, -0.008, 4.907], [-0.008, -0.001, 4.882], [-1.622, 2.812, 4.908], [-0.011, 1.859, 5.593], [-1.614, 4.682, 5.627], [-3.256, 1.872, 5.578], [-4.642, -1.106, 7.998], [-6.089, 1.961, 8.064], [-3.135, 1.914, 7.978], [-3.134, 3.736, 9.274], [-1.839, 0.938, 9.276], [-4.911, 0.63, 9.258], [-3.287, -0.085, 10.586], [-1.664, 2.718, 10.586], [-3.189, 1.672, 12.056], [-1.793, 4.468, 12.065], [-4.91, -0.76, 12.055], [-3.386, 3.587, 13.093], [-1.644, 0.785, 13.145], [-4.932, 0.862, 13.652], [-4.913, -2.036, 15.112], [-2.46, 2.243, 15.132], [-2.553, -0.58, 15.138], [-4.185, -0.584, 17.433], [-4.169, 2.161, 17.42], [-1.691, 3.606, 17.44], [-1.732, 0.792, 17.547], [-5.77, 2.174, 19.899], [-3.361, 0.791, 19.922], [-3.351, 3.588, 19.772], [-5.778, -0.605, 19.922], [-2.55, 2.203, 22.33], [-4.964, -2.037, 22.249], [-4.962, 0.771, 22.381], [-2.53, -0.63, 22.248]]}, "structure_relaxed_in_r2scan": {"lattice_angstrom": [[0.0, 5.61, 0.0], [-4.858, -2.805, 0.0], [-2.952, -2.743, 39.818]], "species": ["Y", "Pd", "Pd", "Pd", "Pd", "Y", "Y", "O", "O", "O", "Zn", "Zn", "Zn", "O", "O", "O", "Zn", "Zn", "Zn", "O", "O", "O", "Zn", "Zn", "Zn", "O", "O", "O", "Zn", "Zn", "Zn", "O", "O", "O", "Zn", "Zn", "Zn", "O", "O", "O", "Zn", "Zn", "Zn", "O", "O", "O", "Zn", "Zn", "Zn", "Zn", "Zn", "Zn", "O", "O", "O", "Y", "Y", "O", "O", "O", "Zn", "Zn", "Y", "Pd", "Pd", "Pd", "Pd", "Pd", "Pd", "Y", "Pd", "Pd", "Y", "Pd", "Pd", "Pd", "Y", "Pd"], "cartesian_positions_angstrom": [[-3.606, 0.687, -15.214], [-1.092, 1.942, -15.122], [-1.178, 4.848, -14.864], [-3.583, 3.461, -14.867], [-3.18, -0.162, -12.565], [-1.673, 2.892, -12.543], [-0.05, 0.077, -12.253], [-0.639, 4.074, -10.998], [-1.078, 1.405, -11.001], [-3.213, 3.041, -10.967], [-2.891, 1.361, -10.067], [-4.609, -0.35, -10.068], [-2.242, -1.009, -10.029], [-3.199, 1.849, -8.154], [-0.007, 1.913, -8.163], [-1.656, 4.645, -8.142], [-4.856, 2.806, -7.64], [-1.621, 2.795, -7.46], [-3.246, 0.001, -7.423], [-3.24, -0.0, -5.486], [-0.0, 0.0, -5.622], [-1.62, 2.804, -5.508], [-0.006, 1.841, -4.897], [-1.593, 4.684, -4.9], [-3.262, 1.888, -4.898], [0.0, 1.87, -2.929], [-1.619, 4.675, -2.929], [-3.239, 1.87, -2.929], [-3.239, 0.0, -2.296], [0.0, 0.0, -2.296], [-1.619, 2.805, -2.296], [-3.239, 0.0, -0.316], [0.0, 0.0, -0.316], [-1.619, 2.805, -0.316], [0.0, 1.87, 0.316], [-1.619, 4.675, 0.316], [-3.239, 1.87, 0.316], [0.0, 1.87, 2.296], [-1.619, 4.675, 2.296], [-3.239, 1.87, 2.296], [-3.239, 0.0, 2.929], [0.0, 0.0, 2.929], [-1.619, 2.805, 2.929], [-3.246, -0.007, 4.898], [-0.015, -0.006, 4.876], [-1.629, 2.811, 4.899], [-0.019, 1.858, 5.573], [-1.627, 4.676, 5.6], [-3.26, 1.866, 5.567], [-4.638, -1.098, 8.026], [-6.06, 1.981, 8.098], [-3.141, 1.948, 8.019], [-3.124, 3.719, 9.298], [-1.812, 0.918, 9.305], [-4.896, 0.625, 9.281], [-3.275, -0.099, 10.613], [-1.652, 2.702, 10.614], [-3.168, 1.658, 12.072], [-1.801, 4.444, 12.092], [-4.895, -0.743, 12.077], [-3.38, 3.584, 13.144], [-1.646, 0.793, 13.196], [-4.928, 0.859, 13.68], [-4.914, -2.041, 15.126], [-2.447, 2.245, 15.149], [-2.552, -0.57, 15.155], [-4.202, -0.575, 17.444], [-4.177, 2.171, 17.434], [-1.703, 3.616, 17.456], [-1.742, 0.798, 17.584], [-5.766, 2.18, 19.918], [-3.356, 0.797, 19.947], [-3.347, 3.596, 19.79], [-5.775, -0.6, 19.941], [-2.55, 2.203, 22.351], [-4.964, -2.034, 22.259], [-4.965, 0.775, 22.399], [-2.53, -0.628, 22.26]]}}, {"contact_face": "(100)", "contact_strains_percent": [-3.1, -6.8], "area_angstrom2": 45.4, "formula": "O44Pd27Y14Zn39", "electron_barrier_eV": -0.5, "hole_barrier_eV": 3.0, "interface_energy_J_per_m2": -1.73, "rough_electron_barrier_at_the_opposite_face_eV": -0.5, "depth_of_the_deepest_atom_whose_bonding_differs_from_the_bulks_angstrom": 5.3, "k_mesh": [6, 4, 1], "largest_force_eV_per_angstrom": 0.092, "relaxation_settled": true, "thickest_mixed_layer_angstrom": 1.7, "contact_atoms": 41, "contact_atoms_over_3.6_angstrom_from_the_semiconductors": 25, "structure_from_the_learned_potential": {"lattice_angstrom": [[0.0, 5.61, 0.0], [-8.097, -2.805, 0.0], [0.866, 0.648, 38.172]], "species": ["Pd", "Pd", "Pd", "Pd", "Pd", "Pd", "Y", "Y", "Y", "O", "O", "O", "O", "O", "Zn", "Zn", "Zn", "Zn", "O", "O", "O", "O", "O", "Zn", "Zn", "Zn", "Zn", "Zn", "O", "O", "O", "O", "O", "Zn", "Zn", "Zn", "Zn", "Zn", "O", "O", "O", "O", "O", "Zn", "Zn", "Zn", "Zn", "Zn", "O", "O", "O", "O", "O", "Zn", "Zn", "Zn", "Zn", "Zn", "O", "O", "O", "O", "O", "Zn", "Zn", "Zn", "Zn", "Zn", "O", "O", "O", "O", "O", "Zn", "Zn", "Zn", "Zn", "Zn", "Zn", "Zn", "Zn", "Zn", "O", "O", "O", "O", "Y", "Y", "Zn", "O", "O", "O", "O", "O", "Y", "Y", "Y", "Pd", "Pd", "Pd", "Pd", "Pd", "Pd", "Pd", "Pd", "Pd", "Y", "Y", "Y", "Pd", "Pd", "Pd", "Pd", "Pd", "Pd", "Pd", "Pd", "Pd", "Y", "Y", "Y", "Pd", "Pd", "Pd"], "cartesian_positions_angstrom": [[-1.449, 2.945, -14.444], [-6.79, 0.269, -14.404], [-6.856, 3.112, -14.406], [-4.129, 0.001, -14.382], [-1.446, 0.149, -14.372], [-4.197, 2.838, -14.365], [-2.864, 1.609, -12.239], [-8.139, 1.471, -12.276], [-5.39, -1.239, -11.972], [-7.278, -2.393, -11.135], [-1.424, 2.894, -11.068], [-3.483, -0.194, -11.032], [-6.603, 0.366, -10.994], [-4.337, 2.653, -10.762], [-8.016, -0.845, -10.164], [-2.761, 3.862, -9.948], [-6.174, 2.045, -10.056], [-4.053, 0.8, -9.512], [-1.728, 4.558, -8.31], [-8.064, -0.976, -8.23], [-4.752, -0.784, -8.236], [-6.426, 1.909, -8.152], [-3.262, 1.832, -8.082], [-0.07, 5.532, -7.627], [-6.441, -0.011, -7.538], [-1.573, 2.726, -7.513], [-4.833, 2.958, -7.503], [-3.115, -0.072, -7.301], [-6.494, 0.005, -5.578], [-3.218, 0.002, -5.416], [-4.868, 2.841, -5.552], [-0.016, -0.014, -5.646], [-1.608, 2.793, -5.567], [0.005, 1.836, -4.903], [-4.892, -0.915, -4.869], [-6.49, 1.879, -4.914], [-1.571, 4.646, -4.869], [-3.25, 1.913, -4.881], [0.0, 1.87, -2.929], [-4.858, -0.935, -2.929], [-6.478, 1.87, -2.929], [-1.619, 4.675, -2.929], [-3.239, 1.87, -2.929], [-6.478, 0.0, -2.296], [-3.239, 0.0, -2.296], [-4.858, 2.805, -2.296], [0.0, 0.0, -2.296], [-1.619, 2.805, -2.296], [-6.478, 0.0, -0.316], [-3.239, 0.0, -0.316], [-4.858, 2.805, -0.316], [0.0, 0.0, -0.316], [-1.619, 2.805, -0.316], [0.0, 1.87, 0.316], [-4.858, -0.935, 0.316], [-6.478, 1.87, 0.316], [-1.619, 4.675, 0.316], [-3.239, 1.87, 0.316], [0.0, 1.87, 2.296], [-4.858, -0.935, 2.296], [-6.478, 1.87, 2.296], [-1.619, 4.675, 2.296], [-3.239, 1.87, 2.296], [-6.478, 0.0, 2.929], [-3.239, 0.0, 2.929], [-4.858, 2.805, 2.929], [0.0, 0.0, 2.929], [-1.619, 2.805, 2.929], [-6.484, 0.012, 4.907], [-3.208, -0.033, 4.99], [-4.882, 2.745, 4.876], [-0.04, 0.041, 4.895], [-1.574, 2.822, 4.976], [0.046, 1.877, 5.646], [-4.944, -0.994, 5.471], [-6.514, 1.829, 5.674], [-1.526, 4.662, 5.641], [-3.214, 1.897, 5.406], [-3.637, -0.125, 7.342], [-1.683, 2.534, 8.137], [-7.226, 2.762, 7.705], [-4.673, 3.321, 7.62], [-3.387, 1.794, 7.499], [0.076, 1.85, 7.652], [-1.82, 4.571, 7.806], [-5.925, 3.385, 9.106], [-7.187, -0.464, 9.845], [-1.912, 5.242, 9.948], [-4.931, 2.581, 10.563], [-1.368, 1.72, 10.037], [-3.46, 3.887, 10.824], [-0.372, 4.078, 10.798], [-5.651, 0.846, 10.971], [-6.553, 3.894, 11.592], [-1.887, 2.683, 12.045], [-4.735, -0.657, 12.464], [-7.212, 1.996, 12.512], [-1.953, 5.545, 13.212], [-4.356, 2.055, 13.273], [-7.576, -0.795, 13.282], [-0.606, 3.69, 14.989], [-3.242, 3.725, 15.039], [-5.992, 0.673, 15.059], [-5.938, 3.473, 15.092], [-0.585, 0.84, 15.33], [-3.279, 0.861, 15.33], [-7.316, 2.149, 17.258], [-4.634, -0.648, 17.272], [-1.924, 2.295, 17.312], [-7.315, -0.629, 17.341], [-4.632, 2.177, 17.365], [-1.927, 5.059, 17.374], [-5.98, 3.592, 19.464], [-3.278, 0.8, 19.475], [-0.573, 3.618, 19.48], [-0.575, 0.809, 19.471], [-5.977, 0.789, 19.465], [-3.278, 3.608, 19.482], [-7.317, 2.238, 21.625], [-4.629, -0.602, 21.599], [-1.934, 2.164, 21.624], [-7.33, -0.565, 21.616], [-4.624, 2.206, 21.617], [-1.927, 4.971, 21.625]]}, "structure_relaxed_in_r2scan": {"lattice_angstrom": [[0.0, 5.61, 0.0], [-8.097, -2.805, 0.0], [0.873, 0.649, 38.16]], "species": ["Pd", "Pd", "Pd", "Pd", "Pd", "Pd", "Y", "Y", "Y", "O", "O", "O", "O", "O", "Zn", "Zn", "Zn", "Zn", "O", "O", "O", "O", "O", "Zn", "Zn", "Zn", "Zn", "Zn", "O", "O", "O", "O", "O", "Zn", "Zn", "Zn", "Zn", "Zn", "O", "O", "O", "O", "O", "Zn", "Zn", "Zn", "Zn", "Zn", "O", "O", "O", "O", "O", "Zn", "Zn", "Zn", "Zn", "Zn", "O", "O", "O", "O", "O", "Zn", "Zn", "Zn", "Zn", "Zn", "O", "O", "O", "O", "O", "Zn", "Zn", "Zn", "Zn", "Zn", "Zn", "Zn", "Zn", "Zn", "O", "O", "O", "O", "Y", "Y", "Zn", "O", "O", "O", "O", "O", "Y", "Y", "Y", "Pd", "Pd", "Pd", "Pd", "Pd", "Pd", "Pd", "Pd", "Pd", "Y", "Y", "Y", "Pd", "Pd", "Pd", "Pd", "Pd", "Pd", "Pd", "Pd", "Pd", "Y", "Y", "Y", "Pd", "Pd", "Pd"], "cartesian_positions_angstrom": [[-1.46, 2.958, -14.431], [-6.831, 0.176, -14.383], [-6.846, 3.015, -14.386], [-4.159, 0.103, -14.37], [-1.456, 0.158, -14.346], [-4.173, 2.936, -14.345], [-2.874, 1.621, -12.249], [-8.145, 1.464, -12.273], [-5.395, -1.232, -11.987], [-7.286, -2.394, -11.153], [-1.43, 2.888, -11.073], [-3.49, -0.185, -11.042], [-6.61, 0.362, -11.003], [-4.338, 2.66, -10.752], [-8.02, -0.848, -10.176], [-2.76, 3.877, -9.965], [-6.179, 2.052, -10.075], [-4.036, 0.812, -9.517], [-1.727, 4.557, -8.324], [-8.057, -0.977, -8.243], [-4.74, -0.781, -8.239], [-6.415, 1.906, -8.171], [-3.258, 1.82, -8.073], [-0.062, 5.53, -7.646], [-6.434, -0.013, -7.551], [-1.567, 2.73, -7.525], [-4.826, 2.953, -7.511], [-3.108, -0.081, -7.294], [-6.49, 0.002, -5.582], [-3.218, -0.005, -5.407], [-4.866, 2.834, -5.554], [-0.014, -0.017, -5.652], [-1.606, 2.79, -5.568], [0.008, 1.834, -4.915], [-4.891, -0.919, -4.877], [-6.49, 1.876, -4.925], [-1.566, 4.644, -4.876], [-3.246, 1.909, -4.892], [0.0, 1.87, -2.929], [-4.858, -0.935, -2.929], [-6.478, 1.87, -2.929], [-1.619, 4.675, -2.929], [-3.239, 1.87, -2.929], [-6.478, 0.0, -2.296], [-3.239, 0.0, -2.296], [-4.858, 2.805, -2.296], [0.0, 0.0, -2.296], [-1.619, 2.805, -2.296], [-6.478, 0.0, -0.316], [-3.239, 0.0, -0.316], [-4.858, 2.805, -0.316], [0.0, 0.0, -0.316], [-1.619, 2.805, -0.316], [0.0, 1.87, 0.316], [-4.858, -0.935, 0.316], [-6.478, 1.87, 0.316], [-1.619, 4.675, 0.316], [-3.239, 1.87, 0.316], [0.0, 1.87, 2.296], [-4.858, -0.935, 2.296], [-6.478, 1.87, 2.296], [-1.619, 4.675, 2.296], [-3.239, 1.87, 2.296], [-6.478, 0.0, 2.929], [-3.239, 0.0, 2.929], [-4.858, 2.805, 2.929], [0.0, 0.0, 2.929], [-1.619, 2.805, 2.929], [-6.465, 0.01, 4.907], [-3.179, -0.028, 4.972], [-4.874, 2.749, 4.873], [-0.031, 0.044, 4.89], [-1.563, 2.83, 4.971], [0.056, 1.878, 5.651], [-4.916, -0.99, 5.479], [-6.51, 1.829, 5.673], [-1.504, 4.664, 5.675], [-3.203, 1.902, 5.411], [-3.631, -0.14, 7.343], [-1.683, 2.539, 8.166], [-7.256, 2.798, 7.698], [-4.685, 3.278, 7.634], [-3.362, 1.777, 7.482], [0.062, 1.838, 7.65], [-1.819, 4.565, 7.815], [-5.936, 3.333, 9.092], [-7.175, -0.494, 9.874], [-1.924, 5.248, 9.975], [-4.961, 2.566, 10.606], [-1.384, 1.73, 10.028], [-3.486, 3.904, 10.819], [-0.365, 4.078, 10.769], [-5.679, 0.805, 10.936], [-6.524, 3.848, 11.572], [-1.918, 2.686, 12.035], [-4.743, -0.631, 12.476], [-7.252, 1.992, 12.528], [-1.962, 5.544, 13.193], [-4.388, 2.08, 13.275], [-7.57, -0.804, 13.26], [-0.618, 3.69, 14.956], [-3.248, 3.745, 15.036], [-6.013, 0.668, 15.046], [-5.94, 3.473, 15.092], [-0.593, 0.839, 15.326], [-3.296, 0.88, 15.326], [-7.322, 2.16, 17.263], [-4.636, -0.626, 17.29], [-1.924, 2.286, 17.316], [-7.316, -0.619, 17.33], [-4.634, 2.196, 17.362], [-1.93, 5.049, 17.368], [-5.982, 3.594, 19.467], [-3.279, 0.813, 19.488], [-0.577, 3.624, 19.483], [-0.575, 0.815, 19.474], [-5.981, 0.795, 19.471], [-3.282, 3.615, 19.494], [-7.323, 2.226, 21.581], [-4.633, -0.6, 21.568], [-1.931, 2.193, 21.588], [-7.329, -0.587, 21.68], [-4.625, 2.206, 21.697], [-1.934, 5.007, 21.68]]}}], "notes_on_the_results": {"notes": ["in cells 1 and 2 one or more of the contact's atoms have at least four O neighbours, as in their oxide, which the mixed layer's thickness can miss; the barrier is that of this reacted interface", "in cell 2 the two interfaces together hold much more O than the semiconductor's formula gives, as the search could add and remove atoms; a real contact with less O to draw on could have another barrier", "at electron barriers under 0.37 eV the Fermi level is inside r²SCAN's own conduction band, whose electrons may hold the barrier up", "in all of its cells the two crystals have mixed, so the interface isn't abrupt: the barrier there is that of the mixed layer found, and not of the contact's own crystal and face, and the interface energy includes the heat of that reaction, as far as this thin cell and short search let it go", "the search could add or remove atoms at the chemical potentials given, as if from a reservoir, and the interface energy includes what that gained; had the two crystals been their only source, with pure elements left over, the same cells would give 1.52 J/m², or less if those elements reacted in turn"]}, "run_times": ["structure search with the learned potential PET-MAD, 2 runs (78 to 124 atoms): 270 to 758 s each on 16 vCPUs (AMD EPYC, Intel Xeon).", "r²SCAN relaxation in our DFT code, 2 runs (78 to 124 atoms): 264 to 400 s each on 16 vCPUs (Intel Xeon).", "r²SCAN single point in our DFT code (78 atoms): 383 s on 16 vCPUs (Intel Xeon).", "r²SCAN single point in our DFT code (124 atoms): 173 s on 16 vCPUs (AMD EPYC)."]}